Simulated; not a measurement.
{"formula": "MgCN2", "space_group": "P6_3/mmc", "property": "point defect", "of": {"defect": "interstitial N"}, "method": {"name": "DD-RSH-CAM supercell at one k-point, with the atoms held where r²SCAN left them after a search in PBEsol, and corrected for its size", "program": "VASP 6.6.1, with our DFT code for the band gap and the permittivities, and pydefect 0.10.1 for the correction"}, "notes": ["Charges from +1 to −3 were calculated, in a supercell of 72 atoms whose images lie 9.8 Å apart. There, at one mean-value k-point, away from Γ, VASP relaxed 16 defect structures with PBEsol, and then, with r²SCAN, the best at each charge that the defect held. A relaxation stops, often at its first step in the second functional, once it is predicted to gain under 4 meV more in the first or 8 meV in the second, and that gain is counted. One that runs out of steps may have up to 50 meV left. The size correction (after Kumagai and Oba) uses a static permittivity of 6.0 to 12.1 by axis.", "Each charge's spin was chosen at a k-point that splits degenerate levels, and in PBEsol unless another came close there, so a higher one may be the true one. Only its likeliest places were calculated, so a lower one may have been missed. Only the nearest neighbours are listed, so longer bonds may be left out.", "The remaining notes are on the crystal's structure and ground state.", "The gap in r²SCAN is typically 20 to 30% too narrow, by our tests."], "caution": "Some of these results are doubtful; see the notes after them.", "values": {"host_band_gap_eV": 6.61, "stable_charges": [1, 0, -1, -3], "further_charges_may_be_stable": true, "transition_levels": [{"charges": "+1/0", "above_valence_band_eV": 1.3, "below_conduction_band_eV": 5.32}, {"charges": "0/-1", "above_valence_band_eV": 3.54, "below_conduction_band_eV": 3.07}, {"charges": "-1/-3", "above_valence_band_eV": 4.88, "below_conduction_band_eV": 1.74}]}, "structure": {"cell": {"a": 3.263, "c": 9.421}, "sites": [["Mg", "2a", 0, 0, 0], ["C", "2c", "1/3", "2/3", 0.25], ["N", "4f", "1/3", "2/3", 0.1202]], "relaxed_in": "r²SCAN", "starting_structure": "a calculated one from the Alexandria database"}, "ground_state": {"method": "r²SCAN", "program": "our DFT code", "energy_above_hull_meV_per_atom": 0, "magnetic_order": "none"}, "notes_on_the_results": {"notes": ["VASP then ran DD-RSH-CAM on five of the defect's structures and on the perfect cell, with the atoms held. Those are the states that were stable in r²SCAN or might become so, and the hybrid hasn't tested any other charge. The valence-band top is the perfect cell's highest level, moved by r²SCAN's step from its k-point to the true top, and the gap of 6.6 eV is DD-RSH-CAM's by our DFT code. DD-RSH-CAM's share of exact exchange falls from 100% at short range to 31% at long range, which is the inverse of the crystal's electronic permittivity, and is half way between at 0.3 Å.", "As the Fermi level rises through the gap, the defect's charge goes from +1 to 0, then −1, then −3. (+1/0) lies 1.30 eV above the valence-band top and 5.32 eV below the conduction-band bottom. (0/−1) lies 3.54 eV above the valence-band top and 3.07 eV below the conduction-band bottom. (−1/−3) lies 4.88 eV above the valence-band top and 1.74 eV below the conduction-band bottom. It takes more than one electron at once, but there the charge −2 lies 0.00 eV higher, so near that a negative U isn't shown.", "Counting from the valence-band top, the study from r²SCAN's energies, in HSE06's gap of 5.0 eV, has (+1/0) at 0.59 eV; (0/−1) at 2.46 eV; (−1/−2) at 4.03 eV; (−2/−3) at 4.17 eV. That puts (+1/0) 4.38 eV, (0/−1) 2.51 eV, (−1/−2) 0.94 eV and (−2/−3) 0.80 eV below HSE06's conduction-band bottom.", "At a charge of −3, it has 3 C at 1.48 Å. At a charge of −1, it has 1 C at 1.31 Å and 1 Mg at 1.97 Å. At a charge of 0, with one unpaired electron and 87% of the atoms' spin on two N, it has 1 C at 1.35 Å, 1 N at 1.46 Å and 1 Mg at 2.02 Å. At a charge of +1, it has 1 N at 1.13 Å, and one C atom has moved 1.1 Å away from it.", "At a charge of +1, DD-RSH-CAM leaves a force of 3.4 eV/Å, net of any in the perfect cell, on an atom, so that state might gain up to some tenths of an eV by relaxing.", "Another form of this crystal is 1 meV per atom lower, so this one may be unstable to a distortion that this supercell can't hold."], "on_the_method": {"known_error": "This sort of defect wasn't checked systematically, but donors' levels deeper than 0.1 eV were 0.4 eV from measured ones on average, and anion vacancies' 0.2 eV."}}, "run_times": {"this_property": ["Our DFT code, r²SCAN DFPT permittivity and Born charges with their ground state (8 atoms, 147 k-points, further k-points of its own for the field's response): 14 s on 4 vCPUs (AMD EPYC).", "Our DFT code, RPA@r²SCAN dielectric matrix at one q-point with its ground state (8 atoms, 9 k-points, 780 empty bands, 150 eV screening cutoff): 7 s on 4 vCPUs (AMD EPYC).", "Our DFT code, DD-RSH-CAM single point (8 atoms, 72 k-points): 10 s on 16 vCPUs (AMD EPYC).", "Our DFT code, r²SCAN single point (8 atoms, 147 k-points): 5 s on 4 vCPUs (AMD EPYC).", "Our DFT code, HSE06 single point (8 atoms, 72 k-points): 5 s on 16 vCPUs (Intel Xeon).", "Our DFT code, r²SCAN single point with band energies (8 atoms, 243 k-points, bands at 4 k-points): 3 s on 4 vCPUs (AMD EPYC).", "Our DFT code, r²SCAN DFPT Γ-point phonons, permittivity and Born charges with their ground state (8 atoms, 147 k-points, further k-points of its own for the field's response): 25 s on 4 vCPUs (AMD EPYC).", "pydefect, finite-size charge corrections, 22 runs: 2 to 4 s each on 4 vCPUs (AMD EPYC), summing to 54 s.", "Its runs, timed or not, include those on the perfect crystal, and the semilocal search for the defect's structures."]}}